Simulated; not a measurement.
{"step": "Ir(acac)(CO)2* + H* → Ir(CO)2* + Hacac*", "abbreviations": {"Hacac": "acetylacetone (enol), C5H8O2", "acac": "acetylacetonate, C5H7O2"}, "face": "Ir(211)", "about": "Part of a network of reactions for the thermal atomic layer deposition of Ir on itself. The slab was cut from the crystal at rev-vdW-DF2's lattice (a = 3.859 Å), and is 8.5 Å thick, with its lowest 50% of atoms held. It has (111) terraces three atoms wide, between (100) steps. In rev-vdW-DF2's tests of this slab with Cl, CO and an adatom, a finer k-mesh than the energies' moved an energy of adsorption by up to 0.008 eV (0.4%), a wider cell (where the site was the same) by 0.009 eV (0.5%), and more held layers by 0.02 eV (1.2%), where the percentages are of those energies' mean size.", "method": "Plane-wave PAW DFT in our DFT code. rev-vdW-DF2 made the structures and vibrations, from starts that learned potentials proposed, and r²SCAN+rVV10, optB88-vdW and RPBE are single points on those structures. optB88-vdW is close kin to rev-vdW-DF2, so their agreement shows little, and RPBE has no dispersion, so it binds large fragments too weakly. A star marks what is adsorbed. Each fragment is alone in its cell on a clean face, where a film that grows is crowded and rough. Energies are electronic, with no zero-point energy unless they say so. The slab is Ir120, with its lowest 60 atoms held, in a cell of 1.82 nm² by 25 Å, with a dipole correction. Its k-mesh is 2×2 shifted for structures and 2×2 shifted for energies, which are extrapolated from a Gaussian smearing of 0.2 eV. Each energy had a search for lower electronic states. rev-vdW-DF2's also tested for a magnet, and the other methods have spin only where it found one. Wavenumbers are with the slab held still, so by the reduced mass the stretch of a bond to one of its atoms is too low, by up to about half where that atom is much the lighter. Reactants and products are each at their lowest found, and apart, from runs that aren't among those timed here. For a metal complex that any cycle doses, a whole silane, H2, O2, O3 and N2O, that is only among the forms in which it lands from the gas. Atoms count as bonded within 1.22 times the sum of their covalent radii plus 0.1 Å, and hollows of different stacking aren't told apart.", "search": "The learned potential PET-MAD began 32 scans, and refined the lowest, which it also tried at 24 other places. Another learned potential climbed from 32 copies of the lowest tops. DFT tried 2 of the lowest paths, and a lower one may exist. Moves between sites and conformers are taken to be faster than the step. One calculator jumped between all these structures, which is the likely cause of any warning on its trajectory's energy.", "known_errors": ["Against 15 barriers of small molecules on Ru, Rh, Ir and NiAl, derived from measurements (three are those of functionals that match molecular beams, one of them RPBE), the mean absolute error was 0.41 eV (46% of the mean size) in rev-vdW-DF2, 0.50 (55%) in r²SCAN+rVV10, 0.35 (39%) in optB88-vdW and 0.16 (18%) in RPBE. On average rev-vdW-DF2 put the 7 from the gas 0.56 eV (77%) too low, the 5 splittings on the surface 0.29 eV (31%) too low and the 3 recombinations 0.28 eV (22%) too high. In rev-vdW-DF2, 29 differences between them of over 0.2 eV (0.87 on average) were 58% off, and 86% had the right sign. So rev-vdW-DF2 missed our pass mark (0.2 eV and 25%, with differences under 50% off and 85% right in sign). RPBE met it. Trends between faces are barely tested. No measured case had a halogen, a precursor or a large ligand, or was on Mo or a silicide.", "In all 26 whole reactions that were checked against tabulated enthalpies (of metal halides, carbonyls and RuO₄), all four methods put the way from the gaseous precursor to the film too far uphill, by a mean 1.6 to 1.9 eV a molecule (47% to 57% of the mean size). Their spread doesn't show this error, and how it's shared among the steps is unknown.", "A random 162 steps were searched again on PET-MAD alone, about three times as hard and from another seed. In rev-vdW-DF2 its top was over 0.1 eV lower (about 14% of a typical barrier) in 24, and that much higher in 11. Only 10 of the lower ones were converged saddles that lead to the products, and those were at most 0.5 eV lower.", "As a test of the program alone, VASP made r²SCAN+rVV10 single points on the same structures for 1099 steps of smaller fragments without spin. Its barriers differed from our DFT code's by a mean 0.004 eV (0.6% of their mean size), and by at most 0.03."], "outcome": "The top is a saddle that was converged on DFT's forces, with a negative curvature along its mode. DFT relaxations from its two sides gave the structures before and after it. Those could stop at 0.05 eV/Å, so either may be a shelf and no true minimum.", "top_above_the_reactants_eV": {"rev-vdW-DF2": 1.92, "r²SCAN+rVV10": 2.19, "optB88-vdW": 1.91, "RPBE": 1.91, "range": "0.28 eV, 14% of their mean size (0.28 eV without RPBE)"}, "reaction_energy_eV": {"rev-vdW-DF2": -0.12, "r²SCAN+rVV10": -0.02, "optB88-vdW": -0.05, "RPBE": -0.34, "range": "0.32 eV, 242% of their mean size (0.10 eV without RPBE)", "signs": "too near zero to tell"}, "rates": {"about": "By transition-state theory, at kT/h over the highest in free energy of the top and the two sides, with no tunnelling, diffusion or count of equivalent paths. Where two fragments meet, a constant is per site, and is to be multiplied by both coverages. The adsorbate's atoms vibrate harmonically on a rigid slab, with imaginary modes and those under 50 cm⁻¹ raised to that, which understates the entropy of what is loosely bound.", "°C": [200, 300, 400], "forward": {"rev-vdW-DF2_zero_point_change_to_the_top_eV": -0.08, "rev-vdW-DF2_prefactor_over_the_top_at_300_°C_per_s": "1.8e+13", "log10_rate_constant_per_s": {"rev-vdW-DF2": [-6.4, -2.9, -0.5], "r²SCAN+rVV10": [-9.3, -5.3, -2.5], "optB88-vdW": [-6.4, -2.9, -0.4], "RPBE": [-6.3, -2.8, -0.4], "range": [3.0, 2.5, 2.1], "range_without_RPBE": [2.9, 2.4, 2.1]}}, "backward": {"rev-vdW-DF2_zero_point_change_to_the_top_eV": -0.23, "rev-vdW-DF2_prefactor_over_the_top_at_300_°C_per_s": "3.8e+13", "log10_rate_constant_per_s": {"rev-vdW-DF2": [-5.8, -2.3, 0.1], "r²SCAN+rVV10": [-7.7, -3.9, -1.2], "optB88-vdW": [-5.1, -1.7, 0.7], "RPBE": [-8.0, -4.2, -1.4], "range": [2.9, 2.5, 2.1], "range_without_RPBE": [2.6, 2.2, 1.9]}}}, "in_rev-vdW-DF2": {"apart": {"Ir(acac)(CO)2*": "Ir to 5 Ir; C to 1 Ir (×3); O to 1 Ir", "H*": "H to 2 Ir", "Ir(CO)2*": "Ir to 5 Ir; C to 1 Ir", "Hacac*": "C to 1 Ir (×3); O to 1 Ir"}, "along_the_path": {"before": {"eV_against_the_top_on_the_structures_mesh": -1.31, "parting_Ir1–O15_Å": 2.13, "forming_O15–H20_Å": 2.56, "bonded": "Ir to 5 Ir; O to 1 Ir; C to 1 Ir (×2); H to 1 Ir"}, "top": {"eV_against_the_top_on_the_structures_mesh": 0.0, "parting_Ir1–O15_Å": 3.53, "forming_O15–H20_Å": 1.31, "bonded": "Ir to 5 Ir; O to 1 Ir; C to 1 Ir (×2); H to 1 Ir"}, "after": {"eV_against_the_top_on_the_structures_mesh": -1.12, "parting_Ir1–O15_Å": 4.0, "forming_O15–H20_Å": 0.98, "bonded": "Ir to 5 Ir; C to 1 Ir (×4); O to 2 Ir"}}, "at_the_top": {"bonds_to_the_slab_Å": {"Ir1–Ir(s)": [2.6, 2.68, 2.73, 2.77, 2.84], "O7–Ir(s)": [2.12], "C8–Ir(s)": [2.23], "C16–Ir(s)": [2.05], "H20–Ir(s)": [1.8]}, "own_bonds_Å": {"C2–C6": 1.49, "C6–O7": 1.29, "C6–C8": 1.44, "C8–C10": 1.51, "C10–C11": 1.51, "C10–O15": 1.26, "Ir1–C16": 2.01, "C16–O17": 1.19, "Ir1–C18": 1.87, "C18–O19": 1.16}, "bader_charge_e": -0.25, "bader_charges_e": {"Ir1": 0.27, "C2": 0.02, "C6": 0.72, "O7": -1.05, "C8": -0.13, "C10": 0.8, "C11": 0.01, "O15": -1.08, "C16": 0.78, "O17": -1.07, "C18": 0.94, "O19": -1.1}, "work_function_eV": {"clean": 5.53, "with_it": 5.21}, "d_band_centre_of_the_bonded_atoms_when_clean_eV": -2.11, "largest_move_of_a_slab_atom_Å": 0.21, "wavenumbers_cm-1": "1058i 38 41 47 63 78 86 90 102 110 116 127 138 153 211 229 237 269 299 368 389 398 406 421 426 466 486 503 519 550 610 637 749 802 873 920 973 980 986 1005 1151 1157 1333 1339 1352 1380 1406 1420 1422 1432 1493 1777 1971 2931 2934 2993 3005 3009 3052 3083", "structure_Å": "Ir1 0.00 0.00 0.86; C2 -4.40 1.36 3.21; H3 -5.40 1.24 2.79; H4 -3.92 0.38 3.32; H5 -4.50 1.81 4.22; C6 -3.58 2.28 2.37; O7 -4.15 3.32 1.86; C8 -2.17 2.11 2.15; H9 -1.69 1.31 2.72; C10 -1.34 3.37 2.20; C11 -1.78 4.59 2.98; H12 -2.85 4.63 3.20; H13 -1.20 4.58 3.92; H14 -1.48 5.49 2.43; O15 -0.10 3.36 1.93; C16 -1.01 -1.44 1.84; O17 -1.08 -1.96 2.90; C18 0.80 0.74 2.39; O19 1.34 1.09 3.35; H20 0.46 3.15 0.76; Ir(s) -0.32 1.58 -1.39; Ir(s) 0.23 -1.13 -1.47; Ir(s) 2.11 0.66 -0.65; Ir(s) -2.49 1.18 0.15; Ir(s) -2.06 -1.62 0.09; Ir(s) -3.19 3.83 0.04; Ir(s) 1.53 3.36 -0.67"}}, "notes": ["Whatever has over nine atoms other than H is in a wider cell than the rest. Each energy is taken against its own cell's clean slab."], "run_times": ["a search for a fragment's poses with the learned potential PET-MAD (139 atoms): 2,344 s on 16 vCPUs (Intel Xeon).", "a search for a step's saddles with the learned potential PET-MAD (140 atoms): 4,165 s on 16 vCPUs (AMD EPYC).", "rev-vdW-DF2 search for a saddle and its ends in our DFT code, with the learned potential PET-MAD choosing the steps, 2 runs (140 atoms): 1,962 to 2,670 s each on 16 vCPUs (AMD EPYC).", "rev-vdW-DF2 relaxation of a slab in our DFT code (120 atoms): 117 s on 16 vCPUs (AMD EPYC).", "rev-vdW-DF2 single point on a slab in our DFT code, with a search for lower electronic states, 3 runs (120 to 140 atoms): 74 to 829 s each on 16 vCPUs (AMD EPYC).", "r²SCAN+rVV10 single point on a slab in our DFT code, with a search for lower electronic states, 2 runs (120 to 140 atoms): 294 to 1,043 s each on 16 vCPUs (AMD EPYC, Intel Xeon).", "optB88-vdW single point on a slab in our DFT code, with a search for lower electronic states, 2 runs (120 to 140 atoms): 102 to 106 s each on 16 vCPUs (AMD EPYC).", "RPBE single point on a slab in our DFT code, with a search for lower electronic states, 2 runs (120 to 140 atoms): 81 to 228 s each on 16 vCPUs (AMD EPYC, Intel Xeon).", "searches for saddles and their ends with a learned potential, and not DFT (140 atoms): 30 s on one shared H100.", "rev-vdW-DF2 force constants of an adsorbate by finite differences in our DFT code, 4 runs (140 atoms): 1,691 to 2,893 s each on 16 vCPUs (AMD EPYC, Intel Xeon)."]}